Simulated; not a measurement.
{"formula": "LaScMoO6", "space_group": "P312", "property": "piezoelectric response", "method": {"name": "r²SCAN, from the Berry phases and stresses of strained cells, the Born charges and the vibrations at Γ, at 0 K", "program": "dft", "known_error": "In our tests of r²SCAN on three crystals like wurtzite, d₃₃ was 2 to 20% from the measured one, and a soft crystal's coefficients, or those whose electrons' and atoms' parts largely cancel, can be much further off."}, "notes": ["The coefficients are the independent ones of one domain, in Voigt's notation, with x along a and y in the plane of a and b. e is for a held strain, and d for a free crystal. Both change sign in the inverted crystal.", "The remaining notes are on the crystal's structure and ground state.", "The gap in r²SCAN is typically 20 to 30% too narrow, by our tests."], "structure": {"cell": {"a": 5.301, "c": 5.112}, "sites": [["La", "1a", 0, 0, 0], ["Sc", "1d", "1/3", "2/3", 0.5], ["Mo", "1f", "2/3", "1/3", 0.5], ["O", "6l", 0.3808, 0.0236, 0.7123]], "relaxed_in": "r²SCAN", "starting_structure": "a calculated one from the Alexandria database"}, "values": {"largest_longitudinal_e_C_per_m2": 0.79, "largest_longitudinal_d_pC_per_N": 3.5, "largest_shear_d_pC_per_N": 20.1, "size_of_hydrostatic_d_pC_per_N": 0.0, "largest_longitudinal_g_mV_m_per_N": 10.4, "largest_thickness_coupling_k2_percent": 0.8, "largest_shear_thickness_coupling_k2_percent": 4.5, "largest_clamped_film_e31f_C_per_m2": 1.89, "largest_harvesting_figure_GPa": 11.5, "e_C_per_m2": {"e14": -1.1, "e22": 0.79}, "d_pC_per_N": {"d14": -19.5, "d22": 3.5}, "elastic_constants_GPa": {"C11": 251, "C12": 132, "C13": 92.3, "C33": 155, "C44": 49.6, "C15": -19.3}}, "ground_state": {"method": "r²SCAN", "program": "dft", "energy_above_hull_meV_per_atom": 66, "magnetic_order": "none"}, "notes_on_the_results": {"notes": ["The longitudinal e is largest in size along the lattice's [1 −1 0], at +0.79 C/m². Of that, +0.14 comes from the electrons with the atoms held, and +0.65 from the atoms' shifts, to which the vibration at 272 cm⁻¹ (62% O, 21% Sc and 15% Mo, by kinetic energy) gives +0.71.", "A plate's most nearly longitudinal thickness vibration has a coupling k² of up to 0.8%, with the plate's normal along the lattice's [1 −1 0]. Along it, the static permittivity with the cell held is 34.9, and the stiffness against stretching is 251 GPa. A shear thickness vibration's k² is up to 4.5%, with the normal along (x, y, z) = (0.95, 0.00, 0.32). Its motion is along (x, y, z) = (0.00, 1.00, 0.00), with an e of 1.04 C/m² in size and a stiffness at zero field of 70.1 GPa. The static permittivity along that normal is 37.6.", "In a film that its substrate holds in the plane, the transverse coefficient e₃₁,f, which is the charge on its faces for a stretch in the plane, is up to 1.89 C/m² in size, with the film's normal along the lattice's [1 −1 0]. With that normal, e₃₁,f is −1.89 C/m² for a stretch along (x, y, z) = (0.42, 0.73, 0.55), against +0.39 for one across that. Of the −1.89, −0.30 comes from the electrons with the atoms held, and −1.59 from the atoms' shifts, to which the vibration at 272 cm⁻¹ (62% O, 21% Sc and 15% Mo, by kinetic energy) gives −1.20. The harvesting figure e₃₁,f²/ε is up to 11.5 GPa, with the normal along the lattice's [1 −1 0], where the film's relative permittivity is 35.2.", "In size, the largest longitudinal d is 3.5 pC/N, along the lattice's [1 −1 0]. The largest voltage coefficient g of a plate with electrodes on its faces, which is d over the free crystal's permittivity, both along its normal, is 10.4 mV m/N, along the lattice's [1 −1 0]. The largest shear coefficient of any cut is 20.1 pC/N in size, with the field along (x, y, z) = (−0.99, 0.00, 0.17), and the shear in the plane normal to the field. The crystal isn't polar, so an equal pressure on all sides gives no polarisation."]}, "run_times": {"this_property": ["r²SCAN DFPT Γ-point phonons, permittivity and Born charges with their ground state (9 atoms, 150 k-points, further k-points of its own for the field's response): 31 s on 16 vCPUs (Intel Xeon).", "r²SCAN single point with Berry-phase polarisation, 5 runs (9 atoms, 5×5×5 k-mesh): 13 to 20 s each on 4 vCPUs (Intel Xeon), summing to 92 s.", "Together these used 14 vCPU-minutes."]}}